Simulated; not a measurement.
{"material": "amorphous Y₀.₈Al₀.₂O₁.₅ on SiGe", "family": "amorphous insulators on silicon, germanium and other cubic channels", "design": {"channel": "SiGe", "host": "Y", "guest": "Al", "share": 0.2, "nitrogen": 0}, "what": "one periodic stack of amorphous Y₀.₈Al₀.₂O₁.₅ and SiGe(001), with two interfaces", "formula": "Al10Y40Ge44O91Si44", "method": "A stack is periodic, with two abrupt interfaces on SiGe(001), and has no native oxide, interlayer, hydrogen or fixed charge. The insulator has just enough extra anions to take the electrons of the faces' cut bonds. The channel is an unstrained, ordered cell of eight atoms, and not a random alloy. The insulator was melted and quenched between the faces by the learned potential PET-MAD, with every mass set to 25 u, under restraints that keep the channel whole, its back bonds free of anions, the anions apart and the film unpolarised. Then r²SCAN relaxed it for up to about eight steps at one k-point, with the channel's inner planes held, and lined up the two sides by the potentials at their atoms. The insulator's edges are medians over 6 cells of the glass alone, which PET-MAD quenched and r²SCAN relaxed. They are from PBE0 with 1/ε∞ of exact exchange, in one snapshot of PET-MAD's zero-point and 300 K vibrations. The channel's edges are HSE06's at r²SCAN's lattice, with the valence edge raised as spin–orbit coupling raises r²SCAN's. The code is our DFT code, but for the channel's lattice and spin–orbit shift and the glass's ε∞, which are VASP's.", "check_against_measurements": {"summary": "This method failed its check, against internal photoemission from one group on 12 channels and photoemission from seven groups on silicon. Between channels, a change in the insulator's conduction edge over the channel's valence edge was 0.68 eV off (root mean square), where 0.5 was allowed and predicting no change gives 0.70. A change of insulator was 0.69 eV off for electrons, against 0.64, and 0.87 for holes, against 0.92. Without silica, both were about twice as far off as predicting no change. Against internal photoemission, the conduction edges of insulators other than silica lay 0.5 eV too low on silicon, on average, and 0.5 eV too high on germanium. Barriers for holes were 0.7 eV too high on average, and Al₂O₃'s and HfO₂'s on silicon 0.9 to 2.3 eV too high. Nine of the alloy channels weren't compared, SiGe among them. The channel's gap, which the barrier for electrons subtracts, is unchecked, as are the density, the permittivity and the bonds.", "properties": {}}, "caveats": ["The potential feels no long-range field, and it sets where the ions near the interface end up, and so the interface's dipole. Melting eight pairs again in r²SCAN moved their mean barriers by up to 0.7 eV, and the standard errors leave that out.", "A stack has a gap if r²SCAN gives it over 0.3 eV at its one k-point. The others are averaged in, and the mean is unsound if they are the majority.", "By our own rule, a cell is partly crystallised if its cations' strongest Bragg peak is over half a perfect crystal's. Glassy ones have 0.15 to 0.4 of it, and some lie between.", "The hybrid's gaps of these glasses can miss those of real films by about 2 eV either way. Silica's is 9.9 eV against a measured 8.9 (Afanas'ev and Stesmans, 2000)."], "this_stack": {"electron_barrier_ev": 2.034, "hole_barrier_ev": 3.18, "r2scan_gap_at_one_k_point_ev": 1.015}, "mean_of_all_stacks": {"electron_barrier_ev": 2.325, "hole_barrier_ev": 2.889, "percent_with_a_gap": 80.0}, "partly_crystallised": false, "strongest_bragg_peak_of_the_cations": 0.262, "mean_atom_of_the_channel_faces": {"bonds_to_insulator_anions": 2.062, "bonds_to_insulator_cations": 0.0, "bonds_along_the_face": 0.0, "share_with_under_four_bonds": 0.062}, "largest_force_left_ev_angstrom": 0.52, "quench_ps": 14.1, "structure_from_learned_potential": {"lattice_angstrom": [[11.106, 0.0, 0.0], [0.0, 11.106, 0.0], [0.0, 0.0, 32.465]], "sites_fractional": [["Si", 0.0233, 0.0001, 0.4353], ["Ge", 0.214, 0.2322, 0.4338], ["Si", 0.0314, 0.5249, 0.4303], ["Ge", 0.2378, 0.741, 0.4244], ["Si", 0.5186, 0.0326, 0.4268], ["Ge", 0.7396, 0.2315, 0.4313], ["Si", 0.5231, 0.51, 0.4258], ["Ge", 0.7254, 0.7305, 0.4288], ["Si", 0.1151, 0.3742, 0.3864], ["Ge", 0.3742, 0.1385, 0.3874], ["Si", 0.1174, 0.8769, 0.3843], ["Ge", 0.3869, 0.6253, 0.385], ["Si", 0.6288, 0.3719, 0.385], ["Ge", 0.8872, 0.1173, 0.3906], ["Si", 0.6158, 0.8788, 0.387], ["Ge", 0.884, 0.6264, 0.3876], ["Si", 0.9987, 0.2474, 0.3435], ["Ge", 0.2494, 0.0035, 0.3438], ["Si", 0.0007, 0.7508, 0.3421], ["Ge", 0.2491, 0.4982, 0.344], ["Si", 0.503, 0.253, 0.3423], ["Ge", 0.7512, 0.0003, 0.345], ["Si", 0.5032, 0.7531, 0.342], ["Ge", 0.7527, 0.5012, 0.3435], ["Si", 0.1223, 0.125, 0.2993], ["Ge", 0.3778, 0.375, 0.2993], ["Si", 0.1223, 0.625, 0.2993], ["Ge", 0.3778, 0.875, 0.2993], ["Si", 0.6223, 0.125, 0.2993], ["Ge", 0.8778, 0.375, 0.2993], ["Si", 0.6223, 0.625, 0.2993], ["Ge", 0.8778, 0.875, 0.2993], ["Si", 0.0027, 0.0, 0.2566], ["Ge", 0.2472, 0.25, 0.2566], ["Si", 0.0027, 0.5, 0.2566], ["Ge", 0.2472, 0.75, 0.2566], ["Si", 0.5027, 0.0, 0.2566], ["Ge", 0.7472, 0.25, 0.2566], ["Si", 0.5027, 0.5, 0.2566], ["Ge", 0.7472, 0.75, 0.2566], ["Si", 0.1223, 0.375, 0.2138], ["Ge", 0.3778, 0.125, 0.2138], ["Si", 0.1223, 0.875, 0.2138], ["Ge", 0.3778, 0.625, 0.2138], ["Si", 0.6223, 0.375, 0.2138], ["Ge", 0.8778, 0.125, 0.2138], ["Si", 0.6223, 0.875, 0.2138], ["Ge", 0.8778, 0.625, 0.2138], ["Si", 0.0027, 0.25, 0.171], ["Ge", 0.2472, 0.0, 0.171], ["Si", 0.0027, 0.75, 0.171], ["Ge", 0.2472, 0.5, 0.171], ["Si", 0.5027, 0.25, 0.171], ["Ge", 0.7472, 0.0, 0.171], ["Si", 0.5027, 0.75, 0.171], ["Ge", 0.7472, 0.5, 0.171], ["Si", 0.1223, 0.125, 0.1283], ["Ge", 0.3778, 0.375, 0.1283], ["Si", 0.1223, 0.625, 0.1283], ["Ge", 0.3778, 0.875, 0.1283], ["Si", 0.6223, 0.125, 0.1283], ["Ge", 0.8778, 0.375, 0.1283], ["Si", 0.6223, 0.625, 0.1283], ["Ge", 0.8778, 0.875, 0.1283], ["Si", 0.0082, 0.9963, 0.0869], ["Ge", 0.249, 0.2513, 0.0869], ["Si", 0.0005, 0.5057, 0.0831], ["Ge", 0.244, 0.751, 0.0817], ["Si", 0.5092, 0.9986, 0.0855], ["Ge", 0.7431, 0.2561, 0.085], ["Si", 0.4927, 0.5103, 0.0846], ["Ge", 0.7591, 0.7421, 0.0853], ["Si", 0.1227, 0.3738, 0.0437], ["Ge", 0.3954, 0.1399, 0.0463], ["Si", 0.1151, 0.8759, 0.0388], ["Ge", 0.3746, 0.6327, 0.0343], ["Si", 0.6178, 0.3918, 0.0439], ["Ge", 0.8921, 0.1342, 0.0488], ["Si", 0.6393, 0.8741, 0.0451], ["Ge", 0.8977, 0.6441, 0.035], ["Si", 0.0235, 0.232, 0.0023], ["Ge", 0.2466, 0.0339, 0.0071], ["Si", 0.9934, 0.7955, 0.9777], ["Ge", 0.2529, 0.4588, 0.9911], ["Si", 0.4939, 0.2796, 0.999], ["Ge", 0.7846, 0.9985, 0.0058], ["Si", 0.5292, 0.7577, 0.9988], ["Ge", 0.7286, 0.5348, 0.0009], ["O", 0.491, 0.8565, 0.965], ["O", 0.5317, 0.7442, 0.7119], ["Al", 0.2655, 0.5726, 0.6767], ["O", 0.12, 0.7933, 0.9508], ["O", 0.1208, 0.5094, 0.6678], ["O", 0.3212, 0.9887, 0.6396], ["O", 0.8444, 0.1515, 0.8778], ["O", 0.7676, 0.2295, 0.6138], ["Y", 0.8561, 0.9777, 0.9109], ["O", 0.8061, 0.4312, 0.5478], ["O", 0.9608, 0.932, 0.4737], ["Y", 0.6897, 0.3789, 0.7582], ["O", 0.133, 0.5463, 0.8676], ["Y", 0.4209, 0.1113, 0.592], ["O", 0.3177, 0.5562, 0.5412], ["Al", 0.9486, 0.3921, 0.7505], ["Y", 0.021, 0.7062, 0.8898], ["O", 0.9186, 0.6407, 0.8331], ["Al", 0.0946, 0.4158, 0.8963], ["O", 0.2271, 0.7236, 0.6797], ["O", 0.0325, 0.7587, 0.7662], ["O", 0.0838, 0.1103, 0.6295], ["O", 0.7151, 0.8547, 0.8011], ["Y", 0.5772, 0.8, 0.8607], ["O", 0.8763, 0.6337, 0.6497], ["O", 0.9359, 0.4013, 0.8893], ["Y", 0.3239, 0.6185, 0.8527], ["Y", 0.375, 0.3823, 0.5159], ["Y", 0.975, 0.2429, 0.8346], ["O", 0.6641, 0.0044, 0.7127], ["Y", 0.497, 0.159, 0.7502], ["O", 0.4887, 0.2155, 0.5273], ["Y", 0.8468, 0.0786, 0.5808], ["Y", 0.238, 0.8134, 0.6167], ["O", 0.2223, 0.2984, 0.482], ["O", 0.1117, 0.6254, 0.5908], ["O", 0.3315, 0.0323, 0.9592], ["Y", 0.4704, 0.6015, 0.7575], ["O", 0.1374, 0.6207, 0.4447], ["Al", 0.5537, 0.0805, 0.5099], ["Y", 0.9421, 0.3372, 0.5162], ["O", 0.2003, 0.7843, 0.8671], ["O", 0.6264, 0.6022, 0.447], ["O", 0.6252, 0.1181, 0.4494], ["O", 0.6594, 0.3709, 0.8804], ["O", 0.375, 0.3491, 0.9789], ["O", 0.4381, 0.9316, 0.8832], ["O", 0.7602, 0.7678, 0.481], ["O", 0.0357, 0.846, 0.6366], ["Y", 0.6463, 0.3021, 0.5649], ["O", 0.8427, 0.8084, 0.7152], ["O", 0.4982, 0.4185, 0.7805], ["O", 0.9174, 0.9285, 0.9781], ["O", 0.8594, 0.389, 0.7997], ["O", 0.4092, 0.9945, 0.7233], ["O", 0.6862, 0.5806, 0.7484], ["O", 0.574, 0.0221, 0.6234], ["Y", 0.8262, 0.7088, 0.7745], ["O", 0.9061, 0.7276, 0.9435], ["O", 0.556, 0.4648, 0.5405], ["O", 0.6082, 0.6428, 0.9804], ["O", 0.976, 0.4758, 0.4719], ["Al", 0.7648, 0.9114, 0.6838], ["Y", 0.7993, 0.4949, 0.8559], ["O", 0.5233, 0.0207, 0.804], ["O", 0.1378, 0.2771, 0.8739], ["O", 0.4225, 0.1762, 0.8872], ["O", 0.9898, 0.1747, 0.5517], ["Y", 0.1687, 0.6716, 0.5216], ["O", 0.7322, 0.0638, 0.9584], ["O", 0.8585, 0.0175, 0.657], ["O", 0.837, 0.8842, 0.5586], ["O", 0.2069, 0.8412, 0.5522], ["Y", 0.7511, 0.1892, 0.6768], ["Y", 0.2557, 0.0801, 0.6918], ["Y", 0.9321, 0.7209, 0.5936], ["Y", 0.4914, 0.8959, 0.6657], ["O", 0.2616, 0.8023, 0.4735], ["O", 0.3588, 0.5016, 0.712], ["Y", 0.7067, 0.5713, 0.5171], ["Y", 0.5576, 0.5348, 0.916], ["O", 0.3626, 0.2186, 0.7985], ["Y", 0.3108, 0.8476, 0.9249], ["O", 0.0797, 0.0036, 0.7068], ["O", 0.4701, 0.9744, 0.5442], ["O", 0.73, 0.4624, 0.9526], ["O", 0.9669, 0.7077, 0.5252], ["Al", 0.131, 0.9271, 0.8571], ["O", 0.4336, 0.6942, 0.9024], ["O", 0.1361, 0.0864, 0.4516], ["O", 0.6874, 0.8234, 0.647], ["O", 0.9566, 0.5488, 0.7421], ["O", 0.4545, 0.002, 0.4703], ["O", 0.3213, 0.513, 0.6292], ["O", 0.7917, 0.28, 0.4786], ["Y", 0.4618, 0.3782, 0.6655], ["O", 0.6709, 0.6331, 0.8749], ["O", 0.577, 0.5241, 0.6447], ["O", 0.91, 0.0914, 0.7958], ["Y", 0.0807, 0.584, 0.7954], ["Y", 0.2826, 0.9729, 0.5119], ["O", 0.2447, 0.1171, 0.5593], ["Y", 0.5006, 0.3151, 0.8429], ["O", 0.649, 0.6873, 0.5643], ["Al", 0.885, 0.8324, 0.5079], ["O", 0.4458, 0.4373, 0.458], ["O", 0.9807, 0.8931, 0.8672], ["Y", 0.3516, 0.0522, 0.8371], ["O", 0.5709, 0.2292, 0.9606], ["Al", 0.1629, 0.4867, 0.6131], ["Y", 0.6201, 0.8769, 0.578], ["O", 0.939, 0.2674, 0.9648], ["Y", 0.0207, 0.6823, 0.6918], ["O", 0.681, 0.9611, 0.8836], ["Al", 0.1215, 0.1906, 0.5831], ["O", 0.4175, 0.4615, 0.8747], ["O", 0.4409, 0.7789, 0.6113], ["O", 0.6882, 0.0869, 0.5407], ["O", 0.8507, 0.3121, 0.7187], ["O", 0.275, 0.5589, 0.7891], ["Y", 0.2519, 0.1985, 0.9224], ["O", 0.4682, 0.7381, 0.8067], ["O", 0.143, 0.3488, 0.5882], ["Y", 0.6951, 0.643, 0.6766], ["O", 0.4873, 0.2875, 0.6088], ["Y", 0.5523, 0.8768, 0.7615], ["Y", 0.7725, 0.2789, 0.9302], ["Y", 0.5345, 0.0414, 0.93], ["Al", 0.0168, 0.9929, 0.6568], ["O", 0.1719, 0.9851, 0.8089], ["O", 0.6435, 0.2233, 0.7972], ["Y", 0.4754, 0.593, 0.5876], ["O", 0.1781, 0.4164, 0.9431], ["O", 0.2038, 0.0258, 0.8903], ["O", 0.1403, 0.1508, 0.9849], ["O", 0.0878, 0.361, 0.775], ["Y", 0.7276, 0.0579, 0.8218], ["Y", 0.0236, 0.9541, 0.7677], ["O", 0.5983, 0.2818, 0.7061], ["O", 0.3413, 0.2475, 0.7094], ["Y", 0.2872, 0.3691, 0.7622]]}, "structure_after_r2scan": {"lattice_angstrom": [[11.106, 0.0, 0.0], [0.0, 11.106, 0.0], [0.0, 0.0, 32.465]], "sites_fractional": [["Si", 0.0167, 0.9957, 0.4344], ["Ge", 0.2168, 0.2152, 0.4281], ["Si", 0.0333, 0.5091, 0.4303], ["Ge", 0.2301, 0.735, 0.4232], ["Si", 0.5203, 0.0293, 0.4268], ["Ge", 0.7288, 0.2439, 0.4363], ["Si", 0.524, 0.5134, 0.424], ["Ge", 0.7314, 0.733, 0.4262], ["Si", 0.1164, 0.3652, 0.385], ["Ge", 0.3759, 0.1262, 0.3847], ["Si", 0.1114, 0.8716, 0.3837], ["Ge", 0.3816, 0.6244, 0.3848], ["Si", 0.6234, 0.3689, 0.3848], ["Ge", 0.8809, 0.1254, 0.3943], ["Si", 0.6182, 0.8777, 0.3865], ["Ge", 0.886, 0.6197, 0.3884], ["Si", 0.9948, 0.245, 0.3432], ["Ge", 0.2455, 0.9967, 0.3426], ["Si", 0.9976, 0.7458, 0.3414], ["Ge", 0.2471, 0.4953, 0.3433], ["Si", 0.5004, 0.2497, 0.3416], ["Ge", 0.7513, 0.0033, 0.3454], ["Si", 0.5017, 0.752, 0.342], ["Ge", 0.7503, 0.4984, 0.3435], ["Si", 0.1223, 0.125, 0.2993], ["Ge", 0.3778, 0.375, 0.2993], ["Si", 0.1223, 0.625, 0.2993], ["Ge", 0.3778, 0.875, 0.2993], ["Si", 0.6223, 0.125, 0.2993], ["Ge", 0.8778, 0.375, 0.2993], ["Si", 0.6223, 0.625, 0.2993], ["Ge", 0.8778, 0.875, 0.2993], ["Si", 0.0027, 0.0, 0.2566], ["Ge", 0.2472, 0.25, 0.2566], ["Si", 0.0027, 0.5, 0.2566], ["Ge", 0.2472, 0.75, 0.2566], ["Si", 0.5027, 0.0, 0.2566], ["Ge", 0.7472, 0.25, 0.2566], ["Si", 0.5027, 0.5, 0.2566], ["Ge", 0.7472, 0.75, 0.2566], ["Si", 0.1223, 0.375, 0.2138], ["Ge", 0.3778, 0.125, 0.2138], ["Si", 0.1223, 0.875, 0.2138], ["Ge", 0.3778, 0.625, 0.2138], ["Si", 0.6223, 0.375, 0.2138], ["Ge", 0.8778, 0.125, 0.2138], ["Si", 0.6223, 0.875, 0.2138], ["Ge", 0.8778, 0.625, 0.2138], ["Si", 0.0027, 0.25, 0.171], ["Ge", 0.2472, 0.0, 0.171], ["Si", 0.0027, 0.75, 0.171], ["Ge", 0.2472, 0.5, 0.171], ["Si", 0.5027, 0.25, 0.171], ["Ge", 0.7472, 0.0, 0.171], ["Si", 0.5027, 0.75, 0.171], ["Ge", 0.7472, 0.5, 0.171], ["Si", 0.1223, 0.125, 0.1283], ["Ge", 0.3778, 0.375, 0.1283], ["Si", 0.1223, 0.625, 0.1283], ["Ge", 0.3778, 0.875, 0.1283], ["Si", 0.6223, 0.125, 0.1283], ["Ge", 0.8778, 0.375, 0.1283], ["Si", 0.6223, 0.625, 0.1283], ["Ge", 0.8778, 0.875, 0.1283], ["Si", 0.0074, 0.9951, 0.0869], ["Ge", 0.2482, 0.2505, 0.0867], ["Si", 0.0003, 0.5056, 0.0818], ["Ge", 0.2431, 0.7509, 0.0824], ["Si", 0.5065, 0.999, 0.0852], ["Ge", 0.7431, 0.2547, 0.0856], ["Si", 0.4922, 0.5068, 0.0839], ["Ge", 0.7572, 0.7423, 0.0845], ["Si", 0.1165, 0.3662, 0.0428], ["Ge", 0.3876, 0.1348, 0.0445], ["Si", 0.1092, 0.8679, 0.0388], ["Ge", 0.3681, 0.6279, 0.0345], ["Si", 0.614, 0.3818, 0.0435], ["Ge", 0.8846, 0.1282, 0.0486], ["Si", 0.6305, 0.8682, 0.0444], ["Ge", 0.8881, 0.6365, 0.0319], ["Si", 0.0158, 0.2235, 0.0017], ["Ge", 0.237, 0.023, 0.0076], ["Si", 0.9738, 0.7808, 0.9779], ["Ge", 0.247, 0.448, 0.9897], ["Si", 0.4883, 0.2723, 0.9985], ["Ge", 0.776, 0.9906, 0.0063], ["Si", 0.5221, 0.7443, 0.9985], ["Ge", 0.7192, 0.5208, 0.9987], ["O", 0.4799, 0.8383, 0.9635], ["O", 0.504, 0.7163, 0.7123], ["Al", 0.2316, 0.5406, 0.6752], ["O", 0.1002, 0.7621, 0.9511], ["O", 0.0857, 0.4822, 0.6644], ["O", 0.2791, 0.9672, 0.6431], ["O", 0.8273, 0.1256, 0.8781], ["O", 0.7517, 0.2069, 0.6121], ["Y", 0.8381, 0.9445, 0.9123], ["O", 0.8022, 0.4873, 0.5512], ["O", 0.9556, 0.9276, 0.4734], ["Y", 0.6683, 0.3529, 0.7577], ["O", 0.115, 0.5253, 0.8676], ["Y", 0.3813, 0.0855, 0.595], ["O", 0.2985, 0.5366, 0.5407], ["Al", 0.9276, 0.3676, 0.7509], ["Y", 0.0023, 0.6869, 0.8891], ["O", 0.8991, 0.6153, 0.8332], ["Al", 0.0792, 0.3948, 0.8965], ["O", 0.1944, 0.692, 0.6788], ["O", 0.0028, 0.7377, 0.7656], ["O", 0.0203, 0.0769, 0.6165], ["O", 0.6992, 0.8283, 0.8021], ["Y", 0.5578, 0.774, 0.8611], ["O", 0.8439, 0.6056, 0.6464], ["O", 0.9201, 0.3791, 0.8885], ["Y", 0.3053, 0.5936, 0.8528], ["Y", 0.3709, 0.3728, 0.5135], ["Y", 0.9544, 0.2204, 0.8353], ["O", 0.6378, 0.9784, 0.7136], ["Y", 0.4833, 0.1283, 0.7493], ["O", 0.4681, 0.1993, 0.5293], ["Y", 0.8346, 0.0563, 0.5779], ["Y", 0.1981, 0.7902, 0.6159], ["O", 0.2495, 0.2782, 0.4748], ["O", 0.0868, 0.6045, 0.5882], ["O", 0.3145, 0.0104, 0.9585], ["Y", 0.4427, 0.5744, 0.7566], ["O", 0.1369, 0.609, 0.4433], ["Al", 0.527, 0.062, 0.5131], ["Y", 0.9195, 0.3578, 0.5245], ["O", 0.1813, 0.7632, 0.8662], ["O", 0.6323, 0.606, 0.4394], ["O", 0.6203, 0.1216, 0.4481], ["O", 0.6422, 0.3424, 0.8804], ["O", 0.3832, 0.3587, 0.9767], ["O", 0.4192, 0.9052, 0.8834], ["O", 0.7511, 0.7651, 0.4792], ["O", 0.002, 0.8162, 0.6368], ["Y", 0.6154, 0.2742, 0.569], ["O", 0.8035, 0.774, 0.7131], ["O", 0.4748, 0.3896, 0.7787], ["O", 0.91, 0.9205, 0.9806], ["O", 0.8372, 0.3645, 0.7997], ["O", 0.3872, 0.9598, 0.7266], ["O", 0.6609, 0.5536, 0.7485], ["O", 0.5331, 0.994, 0.6241], ["Y", 0.8045, 0.6802, 0.774], ["O", 0.8798, 0.7394, 0.939], ["O", 0.5369, 0.4388, 0.5488], ["O", 0.6007, 0.6301, 0.9794], ["O", 0.9927, 0.4498, 0.4727], ["Al", 0.7316, 0.8844, 0.6824], ["Y", 0.7787, 0.471, 0.8567], ["O", 0.5087, 0.9913, 0.8043], ["O", 0.1202, 0.2561, 0.8737], ["O", 0.4066, 0.1491, 0.8861], ["O", 0.9524, 0.1684, 0.5429], ["Y", 0.157, 0.6607, 0.5191], ["O", 0.722, 0.0477, 0.9578], ["O", 0.8249, 0.9898, 0.6565], ["O", 0.8183, 0.8591, 0.5574], ["O", 0.1895, 0.8297, 0.5511], ["Y", 0.7344, 0.1673, 0.6756], ["Y", 0.2342, 0.0444, 0.6999], ["Y", 0.8967, 0.6737, 0.5859], ["Y", 0.4555, 0.8617, 0.6655], ["O", 0.2526, 0.7934, 0.4727], ["O", 0.3246, 0.4721, 0.7116], ["Y", 0.6555, 0.5542, 0.5128], ["Y", 0.5352, 0.5063, 0.9169], ["O", 0.3463, 0.1879, 0.7982], ["Y", 0.2925, 0.8231, 0.9254], ["O", 0.0455, 0.9866, 0.7036], ["O", 0.4368, 0.96, 0.5449], ["O", 0.7175, 0.4451, 0.9506], ["O", 0.9646, 0.701, 0.5203], ["Al", 0.1118, 0.9048, 0.8548], ["O", 0.4111, 0.667, 0.9043], ["O", 0.1364, 0.075, 0.4495], ["O", 0.6509, 0.7972, 0.6457], ["O", 0.9345, 0.5242, 0.7419], ["O", 0.451, 0.9933, 0.4692], ["O", 0.2876, 0.4764, 0.6279], ["O", 0.7533, 0.31, 0.4854], ["Y", 0.4355, 0.3511, 0.6671], ["O", 0.6461, 0.6045, 0.8745], ["O", 0.5443, 0.5016, 0.6464], ["O", 0.8897, 0.0686, 0.796], ["Y", 0.0599, 0.5629, 0.7944], ["Y", 0.2594, 0.9625, 0.51], ["O", 0.2121, 0.107, 0.5578], ["Y", 0.4842, 0.2879, 0.8422], ["O", 0.59, 0.6803, 0.5561], ["Al", 0.8764, 0.8227, 0.5061], ["O", 0.4799, 0.4619, 0.4674], ["O", 0.962, 0.872, 0.8649], ["Y", 0.3361, 0.0225, 0.8358], ["O", 0.5582, 0.2108, 0.9604], ["Al", 0.1295, 0.4632, 0.6104], ["Y", 0.597, 0.8644, 0.5768], ["O", 0.9327, 0.2581, 0.9636], ["Y", 0.9878, 0.6556, 0.6875], ["O", 0.6619, 0.9349, 0.8847], ["Al", 0.0801, 0.1733, 0.5764], ["O", 0.4013, 0.4364, 0.8727], ["O", 0.3955, 0.7518, 0.6144], ["O", 0.6615, 0.0569, 0.5422], ["O", 0.8312, 0.2866, 0.7188], ["O", 0.2544, 0.5327, 0.7895], ["Y", 0.2343, 0.1716, 0.9201], ["O", 0.4498, 0.7092, 0.807], ["O", 0.0857, 0.3349, 0.5823], ["Y", 0.669, 0.618, 0.677], ["O", 0.4654, 0.2526, 0.6126], ["Y", 0.5382, 0.8471, 0.7614], ["Y", 0.7609, 0.2552, 0.93], ["Y", 0.5187, 0.0196, 0.9295], ["Al", 0.9832, 0.9663, 0.6534], ["O", 0.1517, 0.9608, 0.8059], ["O", 0.6242, 0.1965, 0.7968], ["Y", 0.4431, 0.5745, 0.5894], ["O", 0.1703, 0.3994, 0.9424], ["O", 0.1853, 0.0028, 0.8881], ["O", 0.1311, 0.1393, 0.9846], ["O", 0.0668, 0.3366, 0.7752], ["Y", 0.7107, 0.0315, 0.8231], ["Y", 0.9968, 0.9319, 0.7664], ["O", 0.5797, 0.2558, 0.7054], ["O", 0.3222, 0.2152, 0.7105], ["Y", 0.2674, 0.3398, 0.7634]]}, "definitions": "The barrier for holes is the channel's valence edge less the insulator's, and that for electrons is the insulator's conduction edge less the channel's. By our own rule, the glass's valence edge passes over one filled level for every 20 anions, which in oxides usually puts it 0.2 to 0.7 eV under the highest, and with nitrogen can put it further. Its conduction edge passes over up to as many empty levels that are spread over fewer than ten atoms.", "run_times": ["r²SCAN and HSE06 on the channel's crystal in our DFT code (8 atoms): 40 s on 16 vCPUs (AMD EPYC).", "melt, quench and vibrations of the glass with PET-MAD, 6 runs (100 atoms): 1,628 to 1,835 s each on 4 vCPUs (AMD EPYC, Intel Xeon).", "r²SCAN relaxation of the glass in our DFT code, 6 runs (100 atoms): 88 to 340 s each on 16 vCPUs (AMD EPYC, Intel Xeon).", "levels of the glass in our DFT code, once with HSE06 and twice with dielectric-dependent PBE0, 6 runs (100 atoms): 212 to 380 s each on 16 vCPUs (AMD EPYC, Intel Xeon).", "melt and quench of the insulator on the channel with PET-MAD, 10 runs (229 atoms): 735 to 2,636 s each on 16 vCPUs (AMD EPYC, Intel Xeon).", "r²SCAN relaxation of the stack in our DFT code, 10 runs (229 atoms): 164 to 574 s each on 16 vCPUs (AMD EPYC, Intel Xeon)."]}